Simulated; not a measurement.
{"formula": "BaAg2GeF8", "space_group": "P2/m", "property": "phonon spectrum", "method": {"name": "harmonic phonons by finite displacements in r²SCAN", "program": "Our DFT code for the forces and phonopy 4.13 for the interpolation, with our own scripts for the force constants and sums", "known_error": "In our tests of r²SCAN, 11 of 136 crystals with a measured structure had an imaginary mode, and in 7 crystals whose lowest mode was at 20i to 73i cm⁻¹, VASP's lay within 9 cm⁻¹ of it."}, "notes": ["The force constants are from frozen waves at 8 distinct wavevectors, on a superlattice that is at least 9 Å across.", "The LO–TO splitting is from Born charges and ε∞ found by perturbation theory in our DFT code with r²SCAN.", "The optical frequencies at Γ are without the shift of the longitudinal modes.", "The zone's boundary is listed only where a wave doubles the cell.", "The dispersion's lines are in the reciprocal axes of the conventional cell, and run from Γ up to the wave that doubles the primitive cell. A point with * is interpolated, which is least sure for the lowest branches, and can make a real mode imaginary. At ζ = 0 the longitudinal modes have their shift for that direction. On a superlattice under 10 Å across, a low mode with * can be off by half or more, as one was in our test of HfVGe.", "A negative frequency is an imaginary one.", "Wavevectors q are in the reciprocal axes of the conventional cell.", "The remaining notes are on the crystal's structure and ground state.", "r²SCAN puts Cu's and Ag's filled d levels too high, so such a compound's gap is typically 1 to 2 eV too narrow, and can close."], "caution": "Some of these results are doubtful; see the notes after them.", "values": {"has_imaginary_modes": true, "most_imaginary_frequency_cm-1": -11, "most_imaginary_at": "q = (0, 0, 1/2)", "highest_frequency_cm-1": 637, "optical_frequencies_at_gamma_cm-1": [37, 47, 56, 59, 76, 79, 91, 101, 103, 132, 153, 160, 162, 186, 189, 195, 208, 216, 266, 284, 311, 319, 324, 333, 333, 355, 362, 454, 468, 541, 587, 597, 608], "highest_longitudinal_frequency_at_gamma_cm-1": 635, "frequencies_at_zone_boundary_cm-1": {"q = (0, 0, 1/2)": [-11, 38, 39, 42, 44, 54, 66, 70, 76, 83, 105, 132, 136, 138, 178, 180, 188, 201, 211, 219, 258, 270, 275, 290, 311, 328, 332, 349, 350, 366, 461, 467, 549, 576, 606, 637], "q = (0, 1/2, 1/2)": [-11, 40, 43, 44, 47, 59, 64, 73, 78, 111, 117, 124, 133, 133, 177, 179, 194, 200, 206, 220, 258, 264, 287, 289, 312, 319, 335, 340, 362, 367, 458, 470, 548, 584, 606, 630], "q = (1/2, 1/2, 1/2)": [-4, 41, 51, 67, 72, 76, 77, 92, 99, 107, 111, 116, 125, 142, 162, 185, 192, 193, 216, 220, 243, 259, 266, 296, 297, 328, 335, 336, 352, 370, 461, 498, 559, 579, 594, 604], "q = (0, 1/2, 0)": [17, 25, 34, 41, 54, 54, 56, 77, 88, 95, 110, 118, 123, 152, 159, 173, 179, 186, 197, 208, 219, 282, 307, 311, 318, 326, 333, 338, 355, 387, 452, 467, 542, 597, 608, 625], "q = (1/2, 0, 1/2)": [18, 22, 57, 60, 63, 72, 75, 84, 91, 93, 121, 128, 133, 152, 164, 185, 185, 194, 215, 218, 244, 252, 267, 291, 301, 336, 336, 346, 353, 356, 461, 500, 558, 575, 594, 604], "q = (1/2, 0, 0)": [36, 38, 42, 48, 55, 61, 72, 78, 101, 107, 112, 118, 142, 146, 160, 168, 171, 171, 195, 228, 256, 259, 268, 292, 322, 334, 341, 346, 353, 353, 461, 476, 557, 578, 604, 619], "q = (1/2, 1/2, 0)": [40, 42, 46, 48, 55, 61, 72, 91, 103, 112, 116, 123, 127, 136, 162, 168, 170, 171, 194, 228, 248, 268, 269, 292, 323, 330, 334, 342, 353, 367, 461, 475, 556, 584, 604, 616]}, "dispersion_cm-1": {"(ζ, 0, 0)": {"ζ = 0": [0, 0, 0, 37, 52, 59, 72, 76, 82, 91, 101, 103, 132, 153, 162, 164, 186, 189, 208, 216, 235, 266, 284, 319, 324, 330, 333, 350, 355, 362, 454, 468, 559, 587, 608, 616], "ζ = 1/8*": [-10, 13, 32, 37, 56, 58, 73, 81, 88, 89, 101, 103, 131, 152, 162, 164, 181, 185, 207, 218, 241, 266, 279, 316, 323, 330, 336, 351, 353, 360, 455, 468, 559, 586, 607, 616], "ζ = 1/4*": [12, 24, 37, 49, 57, 63, 82, 83, 88, 97, 103, 107, 131, 149, 163, 166, 175, 178, 203, 221, 250, 264, 271, 305, 327, 332, 337, 350, 352, 357, 458, 471, 559, 582, 606, 617], "ζ = 1/2": [36, 38, 42, 48, 55, 61, 72, 78, 101, 107, 112, 118, 142, 146, 160, 168, 171, 171, 195, 228, 256, 259, 268, 292, 322, 334, 341, 346, 353, 353, 461, 476, 557, 578, 604, 619]}, "(0, ζ, 0)": {"ζ = 0": [0, 0, 0, 37, 47, 56, 59, 76, 79, 91, 101, 103, 132, 160, 162, 180, 186, 189, 195, 208, 216, 274, 311, 319, 322, 324, 333, 333, 355, 387, 454, 468, 541, 597, 608, 625], "ζ = 1/4*": [10, 17, 32, 46, 47, 55, 59, 76, 76, 92, 104, 117, 125, 155, 168, 171, 185, 186, 196, 208, 217, 278, 311, 314, 318, 325, 333, 337, 355, 387, 453, 467, 542, 597, 608, 625], "ζ = 1/2": [17, 25, 34, 41, 54, 54, 56, 77, 88, 95, 110, 118, 123, 152, 159, 173, 179, 186, 197, 208, 219, 282, 307, 311, 318, 326, 333, 338, 355, 387, 452, 467, 542, 597, 608, 625]}, "(0, 0, ζ)": {"ζ = 0": [0, 0, 0, 37, 50, 56, 59, 76, 85, 91, 101, 103, 132, 153, 162, 186, 189, 189, 208, 213, 222, 266, 284, 311, 319, 324, 333, 355, 362, 363, 454, 468, 547, 587, 608, 631], "ζ = 1/4*": [9, 21, 38, 41, 49, 52, 59, 75, 75, 86, 108, 118, 134, 145, 171, 181, 189, 197, 209, 218, 237, 262, 277, 311, 317, 325, 330, 351, 356, 365, 460, 464, 548, 581, 607, 634], "ζ = 1/2": [-11, 38, 39, 42, 44, 54, 66, 70, 76, 83, 105, 132, 136, 138, 178, 180, 188, 201, 211, 219, 258, 270, 275, 290, 311, 328, 332, 349, 350, 366, 461, 467, 549, 576, 606, 637]}}, "density_of_states": {"bin_width_cm-1": 40, "percent_of_modes": [6, 15, 12, 7, 11, 7, 7, 5, 12, 3, 0, 5, 1, 2, 4, 5], "percent_imaginary": 0.1}, "mean_frequency_cm-1": null, "zero_point_energy_meV_per_atom": null, "vibrational_entropy_J_per_K_mol_atoms": null, "isochoric_heat_capacity_J_per_K_mol_atoms": null}, "structure": {"cell": {"a": 4.515, "b": 7.546, "c": 5.459, "beta": 98.75}, "sites": [["Ag", "2i", 0, 0.2561, 0], ["Ba", "1g", 0.5, 0, 0.5], ["Ge", "1h", 0.5, 0.5, 0.5], ["F", "2m", 0.0435, 0, 0.7584], ["F", "2n", 0.1518, 0.5, 0.2909], ["F", "4o", 0.375, 0.3253, 0.6883]], "relaxed_in": "r²SCAN", "starting_structure": "a calculated one from the Alexandria database"}, "ground_state": {"method": "r²SCAN", "program": "our DFT code", "energy_above_hull_meV_per_atom": 87, "magnetic_order": "none"}, "notes_on_the_results": {"notes": ["There are imaginary modes at 3 of the 8 wavevectors that were calculated. The lowest calculated mode is 11i cm⁻¹ at q = (0, 0, 1/2). It has 70% of its kinetic energy on Ba and 28% on F, and moves the atoms mostly along a. F moves furthest. So the crystal would probably distort at 0 K, unless zero-point motion prevents it. Heat can make such a structure stable, which harmonic phonons can't show.", "The sums over the modes don't count as values, since they need every mode to be real. With every imaginary mode taken as a real one of the same size, the sums over the zone give a mean frequency of 241 cm⁻¹, a zero-point energy of 44.8 meV per atom, and at 298 K an entropy of 30.9 and a heat capacity of 21.6 J/(K·mol of atoms). The lowest gap in the spectrum runs from 387 to 452 cm⁻¹."]}, "run_times": {"this_property": ["Our DFT code, r²SCAN single point, 27 runs (12 atoms, 128 k-points): 20 to 29 s each on 4 vCPUs, summing to 12 min.", "Our DFT code, r²SCAN single point, 77 runs (24 atoms, 64 k-points): 9 to 43 s each on 16 vCPUs, summing to 21 min.", "Our DFT code, r²SCAN DFPT permittivity and Born charges with their ground state (12 atoms, 84 k-points, further k-points of its own for the field's response): 29 s on 16 vCPUs (AMD EPYC).", "phonopy, phonon spectrum and thermal properties from given force constants (12 atoms): 4 s on 4 vCPUs (AMD EPYC).", "phonopy, phonon density of states from given force constants (12 atoms): 2 s on 4 vCPUs (AMD EPYC).", "phonopy, phonon dispersion from given force constants (12 atoms): 1 s on 4 vCPUs (AMD EPYC).", "Together these used 6.6 vCPU-hours."]}}